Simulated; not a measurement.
{"formula": "Ba2PrSbO6", "space_group": "Fm-3m", "property": "Mössbauer parameters", "of": {"nucleus": "121Sb"}, "method": {"name": "r²SCAN", "program": "our DFT code", "known_error": "In our tests its isomer shifts missed 16 measured ones by 0.5 mm/s on average, and its quadrupole couplings missed 83 measured ones of various elements, three of them Sb's, by 10% in the median."}, "notes": ["The parameters are for atoms at rest. Velocities are for the γ ray of 37.13 keV.", "The isomer shift is against InSb, from the density at the nucleus by a straight line that is fitted to the measured shifts of 16 sites. In our tests that line put InSb itself at +0.47 mm/s, and not at zero. How well it ranks similar crystals hasn't been tested. Any hyperfine field from the 4f moments of Pr is left out.", "The values leave out spin–orbit coupling.", "The remaining notes are on the crystal's structure and ground state.", "A real form can lie above another if it is made at high pressure or temperature. DFT can also misrank two forms, as r²SCAN puts rutile above anatase, and hcp Co above bcc.", "Pr is calculated as trivalent, with its 4f electrons held in the core, so their moment and levels are left out. Its PAW file is pslibrary's, regenerated with an added f projector that was set by agreement with VASP.", "Pr's filled 4f level can really lie above the anions' bands, and narrow the gap greatly.", "The gap in r²SCAN is usually too narrow, unless a real 4f level lies inside it.", "The ground state's values with spin–orbit coupling are our DFT code's without it, plus the changes that VASP finds in r²SCAN, since our DFT code can't add it with our PAW files that hold 4f electrons in the core."], "caution": "The crystal's structure or ground state is in some doubt; see the notes after the results.", "structure": {"cell": {"a": 8.639}, "sites": [["Ba", "8c", 0.25, 0.25, 0.25], ["Pr", "4a", 0, 0, 0], ["Sb", "4b", 0.5, 0.5, 0.5], ["O", "24e", 0.2699, 0, 0]], "relaxed_in": "r²SCAN", "starting_structure": "a calculated one from the Materials Project"}, "values": {"sites": {"Sb": {"isomer_shift_mm_per_s": 8.3, "quadrupole_coupling_mm_per_s": 0}}}, "ground_state": {"method": "r²SCAN", "program": "our DFT code", "energy_above_hull_meV_per_atom": 8, "magnetic_order_without_4f_moments": "none"}, "notes_on_the_results": {"notes": ["By Löwdin's projections, Sb's valence shell holds 0.95 s and 1.81 p electrons. These counts move charge from anions to cations, so they compare only between sites with like neighbours, and to about 0.03 electron. In a few test crystals an s electron was worth about −19 mm/s of shift, and a p electron +1.", "The remaining notes are on the crystal's structure and ground state.", "The crystal lies 8 meV per atom above another structure of this formula, one from the Materials Project in space group R-3."]}, "run_times": {"this_property": ["Our DFT code, r²SCAN single point with electric field gradients (10 atoms, 6×6×6 k-mesh): 7 s on 4 vCPUs (AMD EPYC).", "Our DFT code, r²SCAN single point (10 atoms, 6×6×6 k-mesh): 10 s on 4 vCPUs (AMD EPYC).", "Together these used 68 vCPU-seconds."]}}